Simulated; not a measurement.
{"formula": "Pr2Rh3Ge5", "space_group": "Ibam", "property": "electric field gradients and quadrupole couplings", "method": {"name": "r²SCAN", "program": "our DFT code", "known_error": "In our tests on 74 crystals, none a known magnet or with a U, 83 quadrupole couplings lay typically 10% from the measured ones, but small ones can be far off, and in four salts with nearly degenerate d orbitals Fe's Mössbauer splittings were mostly 1.6 to 3 times too large."}, "notes": ["The gradients are for atoms at rest. Vzz is the tensor's principal value of largest size. A coupling is the size of eQVzz/h, for the isotope's tabulated quadrupole moment Q (Stone, IAEA, INDC(NDS)-0833, 2021). A site's number counts its element's sites in the structure's order.", "The gradients are those of the magnetic state, whose order, uneven filling of the orbitals or slight distortion can give a site a gradient or an asymmetry that the structure's symmetry forbids. Where it makes a site's atoms differ, the largest is given. An NQR line leaves out the hyperfine field of that order, which would split it.", "In our tests on five metals of lanthanides with 4f in the core, each relaxed in both codes, our DFT code's and VASP's gradients at atoms other than the lanthanide and Pt differed by up to a quarter, and small ones and their asymmetries by more.", "Any hyperfine field from the 4f moments of Pr is left out.", "The remaining notes are on the crystal's structure and ground state.", "Pr is calculated as trivalent, with its 4f electrons held in the core, so their moment and levels are left out. Its PAW file is pslibrary's, regenerated with an added f projector that was set by agreement with VASP."], "caution": "Some of these results are doubtful; see the notes after them.", "structure": {"cell": {"a": 10.113, "b": 12.066, "c": 6.075}, "sites": [["Pr", "8j", 0.2316, 0.3676, 0], ["Rh", "4a", 0, 0, 0.25], ["Rh", "8j", 0.107, 0.64, 0], ["Ge", "4b", 0.5, 0, 0.25], ["Ge", "8g", 0, 0.2244, 0.25], ["Ge", "8j", 0.1579, 0.1005, 0]], "relaxed_in": "r²SCAN", "starting_structure": "a calculated one from the Materials Project"}, "values": {"sites": {"Pr": {"Vzz_1e21_V_per_m2": null}, "Rh1": {"Vzz_1e21_V_per_m2": -4.16, "asymmetry": 0.15}, "Rh2": {"Vzz_1e21_V_per_m2": -2.47, "asymmetry": 0.82}, "Ge1": {"Vzz_1e21_V_per_m2": 6.51, "asymmetry": 0.02, "Vzz_axis": "along c", "isotope": "73Ge", "quadrupole_coupling_size_MHz": 30.9, "highest_NQR_line_MHz": 5.15}, "Ge2": {"Vzz_1e21_V_per_m2": 8.09, "asymmetry": 0.94, "Vzz_axis": "at 70° to its shortest bond (to Rh)", "isotope": "73Ge", "quadrupole_coupling_size_MHz": 38.4, "highest_NQR_line_MHz": 5.91}, "Ge3": {"Vzz_1e21_V_per_m2": -10.3, "asymmetry": 0.01, "Vzz_axis": "at 27° to its shortest bond (to Rh)", "isotope": "73Ge", "quadrupole_coupling_size_MHz": 49.0, "highest_NQR_line_MHz": 8.16}}}, "ground_state": {"method": "r²SCAN", "program": "our DFT code", "energy_above_hull_meV_per_atom": 0, "magnetic_order_without_4f_moments": "antiferromagnetic", "kind_of_order_is_decided_in_this_method": false}, "notes_on_the_results": {"notes": ["In 10²¹ V/m², Vzz comes out as −2.53 (asymmetry 0.19) at Pr. That isn't given as a value, since the 4f electrons are frozen as a round shell, which leaves out their own gradient.", "By Löwdin's projections, Ge1's p orbital along the axis of Vzz holds 0.86 electrons, and the two across it 0.99 each on average; Ge2's p orbital along the axis of Vzz holds 0.83 electrons, and the two across it 0.98 each on average; Ge3's p orbital along the axis of Vzz holds 1.05 electrons, and the two across it 0.89 each on average. These counts move charge from anions to cations, so they compare only between sites with like neighbours, and to about 0.03 electron. In our tests an imbalance of under 0.2 electron followed the gradient poorly.", "At Rh1 and Rh2, a coarser mesh of k-points may change the gradient by up to a quarter, or by 0.04 × 10²¹ V/m² where it is small.", "Where the asymmetry is near 1, Vzz's sign and axis say little.", "The remaining notes are on the crystal's structure and ground state.", "The magnetic order is undecided, since the lowest states are too close to rank with confidence. DFT often gives a metal weak moments, outside its 4f shells, that the real one lacks, so this one's may not be real. In the real crystal, ordered 4f spins can induce such weak moments, and set their order."]}, "run_times": {"this_property": ["Our DFT code, r²SCAN single point with electric field gradients, 2 runs (40 atoms, spin-polarised): 3.2 min (80 k-points) and 6.5 min (160 k-points) on 16 vCPUs (AMD EPYC).", "Our DFT code, r²SCAN single point (40 atoms, 128 k-points, spin-polarised): 6.1 min on 16 vCPUs (AMD EPYC).", "Together these used 4.2 vCPU-hours."]}}